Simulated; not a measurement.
{"formula": "PbCo2(HPO3)3", "space_group": "Cm", "property": "band gap", "method": {"name": "HSE06, without phonons or spin–orbit coupling, but for the values that name the coupling", "program": "dft", "known_error": "In our tests on 44 magnetic insulators of 3d metals, HSE06 missed the measured gap, mostly an edge of absorption, by 0.7 eV on average, and was usually too wide."}, "notes": ["Whether the gap is direct is judged in the zone of the magnetic cell, which is twice as large as the crystal's primitive cell and folds its bands.", "Excitations within a partly filled d shell can absorb light far below this gap.", "That is with the moments along c, and is only an estimate, since a magnet's band edges may be other states in the two methods.", "The remaining notes are on the crystal's structure and ground state.", "r²SCAN+U can choose the wrong magnetic order, or give one to a crystal that really has none.", "With a U, an order of the d orbitals can distort a crystal far more than it really does."], "caution": "The crystal's structure or ground state is in some doubt; see the notes after the results.", "structure": {"cell": {"a": 9.234, "b": 5.329, "c": 9.027, "beta": 110.12}, "sites": [["Pb", "2a", 0, 0, 0], ["Co", "2a", 0.1275, 0, 0.3847], ["Co", "2a", 0.2406, 0, 0.7239], ["H", "2a", 0.4787, 0, 0.436], ["H", "2a", 0.5508, 0, 0.6505], ["H", "2a", 0.7778, 0, 0.3373], ["P", "2a", 0.4241, 0, 0.2713], ["P", "2a", 0.6064, 0, 0.8148], ["P", "2a", 0.8325, 0, 0.5021], ["O", "2a", 0.0087, 0, 0.5531], ["O", "2a", 0.2484, 0, 0.2227], ["O", "2a", 0.4686, 0, 0.8719], ["O", "4b", 0.205, 0.2645, 0.8712], ["O", "4b", 0.2681, 0.2604, 0.5511], ["O", "4b", 0.4892, 0.2399, 0.2245]], "relaxed_in": "r²SCAN+U (U = 2.3 eV on Co)", "starting_structure": "a measured one from the Crystallography Open Database"}, "values": {"band_gap_eV": 4.51, "gap_type": "indirect", "least_direct_gap_eV": 4.62, "band_gap_with_spin_orbit_eV": 4.48, "sizes_of_the_largest_moments_within_atomic_spheres_μB": {"Co": 2.66}}, "ground_state": {"method": "r²SCAN+U", "program": "dft", "energy_above_hull_meV_per_atom": 14, "band_gap_eV": 3.53, "band_gap_with_spin_orbit_eV": 3.5, "magnetic_order": "antiferromagnetic"}, "notes_on_the_results": {"notes": ["The gap with spin–orbit coupling is HSE06's, less the 0.03 eV that the coupling takes from the gap in r²SCAN+U on this structure.", "The remaining notes are on the crystal's structure and ground state.", "The crystal's structure is within 0.1 Å of space group R3m.", "The crystal's relaxation began in space group R3m with 18 atoms in the primitive cell, and didn't keep that symmetry.", "The lowest calculated mixture of competing phases rests on the fitted energy of Co, with which that metal's compounds are usually off by 0.1 eV for each of its atoms, and seldom by over 0.3. Alloys and other metal-rich compounds of Co are left out in r²SCAN+U, and one of them might lower the mixture."]}, "run_times": {"this_property": ["HSE06 single point with band energies (36 atoms, 12 k-points, bands at 3 k-points, spin-polarised): 1.8 min on 16 vCPUs (AMD EPYC)."]}}